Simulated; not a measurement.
{"series": "Core levels after a step on several surfaces: first BCl₃ binds at X–H and loses Cl as HCl; and in this step H₂O replaces the grafted group's Cl with OH, releasing HCl", "what_changes": "the surface", "about": "These values are gathered from the members' own records, and the series may have further members that aren't given here. A pair of members is compared in the methods that have both. The methods disagree on it if two put it in opposite orders, each by more than any stated margin, and it's otherwise too close to tell if one is within that margin. Signs are counted likewise. A percentage is null where the mean size is within the margin. Agreement between methods doesn't show that they're right.", "quantities": [{"quantity": "B 1s binding energy from the clean face's vacuum level, in eV", "methods_and_checks": ["Plane-wave PAW DFT in VASP 6.6.1, as the difference of total energies with and without a core hole, corrected on a surface for the hole's periodic images. Each functional takes the same structure, which r²SCAN+rVV10 in our DFT code relaxed, mostly from a learned potential's proposal. Each element's binding energies are tied to one measured line, so the functionals' agreement on their size shows little, and it's their changes between members that test them. The runs have a frozen core, and on our test molecules r²SCAN's 2p shifts of Al, Si, P and S were on average 6 to 7% larger than all-electron PySCF's, by up to 0.6 eV, and some metals' were off by as large a share or more. A small shift whose initial- and final-state parts nearly cancel can be off by a larger one. A member with unlike atoms of an element gives the sort that its note names. Unless the quantity names an element, that atom can be of another element from one member to the next, as the one that binds comes first. Outside metals each face has its own zero, its vacuum level, so a change of binding energy between faces includes that of their potentials, and spectra wouldn't show it as it stands. Members can differ in their site and coverage, and their own records have the known errors."], "members": [{"member": "amorphous InGaZnO₄ with 6.9 OH per nm²", "note": "1s of B in BClHO, bonded to O and Cl, and to O of the surface; its sort is unchecked against measurements", "r²SCAN": 196.81, "HSE06": 196.78, "PBEsol": 196.76}, {"member": "α-cristobalite SiO₂(101) with 4.9 single silanols per nm²", "note": "1s of B in BClHO, bonded to O and Cl, and to O of the surface; its sort is unchecked against measurements", "r²SCAN": 199.06, "HSE06": 199.0, "PBEsol": 198.97}], "agreement": {"margin": 0.1, "all methods": {"on_each_member's_sign": {"agree": 2, "disagree": 0}, "on_each_pair's_order": {"agree": 1, "disagree": 0}}, "HSE06 against r²SCAN": {"on_each_member's_sign": {"agree": 2, "disagree": 0}, "on_each_pair's_order": {"agree": 1, "disagree": 0}, "mean_difference": -0.045, "mean_absolute_difference_as_percent_of_the_mean_size": 0.0, "mean_absolute_difference_in_changes_between_members_as_percent_of_their_mean_size": 1.3}, "PBEsol against r²SCAN": {"on_each_member's_sign": {"agree": 2, "disagree": 0}, "on_each_pair's_order": {"agree": 1, "disagree": 0}, "mean_difference": -0.07, "mean_absolute_difference_as_percent_of_the_mean_size": 0.0, "mean_absolute_difference_in_changes_between_members_as_percent_of_their_mean_size": 1.8}}}, {"quantity": "Cl 2p3/2 binding energy from the clean face's vacuum level, in eV", "methods_and_checks": ["Plane-wave PAW DFT in VASP 6.6.1, as the difference of total energies with and without a core hole, corrected on a surface for the hole's periodic images. Each functional takes the same structure, which r²SCAN+rVV10 in our DFT code relaxed, mostly from a learned potential's proposal. Each element's binding energies are tied to one measured line, so the functionals' agreement on their size shows little, and it's their changes between members that test them. The runs have a frozen core, and on our test molecules r²SCAN's 2p shifts of Al, Si, P and S were on average 6 to 7% larger than all-electron PySCF's, by up to 0.6 eV, and some metals' were off by as large a share or more. A small shift whose initial- and final-state parts nearly cancel can be off by a larger one. A member with unlike atoms of an element gives the sort that its note names. Unless the quantity names an element, that atom can be of another element from one member to the next, as the one that binds comes first. Outside metals each face has its own zero, its vacuum level, so a change of binding energy between faces includes that of their potentials, and spectra wouldn't show it as it stands. Members can differ in their site and coverage, and their own records have the known errors."], "members": [{"member": "amorphous InGaZnO₄ with 6.9 OH per nm²", "note": "2p3/2 of Cl in BClHO, bonded to B; its sort is unchecked against measurements", "r²SCAN": 204.3, "HSE06": 204.35, "PBEsol": 204.26}, {"member": "α-cristobalite SiO₂(101) with 4.9 single silanols per nm²", "note": "2p3/2 of Cl in BClHO, bonded to B; its sort is unchecked against measurements", "r²SCAN": 205.78, "HSE06": 205.79, "PBEsol": 205.75}], "agreement": {"margin": 0.1, "all methods": {"on_each_member's_sign": {"agree": 2, "disagree": 0}, "on_each_pair's_order": {"agree": 1, "disagree": 0}}, "HSE06 against r²SCAN": {"on_each_member's_sign": {"agree": 2, "disagree": 0}, "on_each_pair's_order": {"agree": 1, "disagree": 0}, "mean_difference": 0.03, "mean_absolute_difference_as_percent_of_the_mean_size": 0.0, "mean_absolute_difference_in_changes_between_members_as_percent_of_their_mean_size": 2.7}, "PBEsol against r²SCAN": {"on_each_member's_sign": {"agree": 2, "disagree": 0}, "on_each_pair's_order": {"agree": 1, "disagree": 0}, "mean_difference": -0.035, "mean_absolute_difference_as_percent_of_the_mean_size": 0.0, "mean_absolute_difference_in_changes_between_members_as_percent_of_their_mean_size": 0.7}}}, {"quantity": "O 1s binding energy from the clean face's vacuum level, in eV", "methods_and_checks": ["Plane-wave PAW DFT in VASP 6.6.1, as the difference of total energies with and without a core hole, corrected on a surface for the hole's periodic images. Each functional takes the same structure, which r²SCAN+rVV10 in our DFT code relaxed, mostly from a learned potential's proposal. Each element's binding energies are tied to one measured line, so the functionals' agreement on their size shows little, and it's their changes between members that test them. The runs have a frozen core, and on our test molecules r²SCAN's 2p shifts of Al, Si, P and S were on average 6 to 7% larger than all-electron PySCF's, by up to 0.6 eV, and some metals' were off by as large a share or more. A small shift whose initial- and final-state parts nearly cancel can be off by a larger one. A member with unlike atoms of an element gives the sort that its note names. Unless the quantity names an element, that atom can be of another element from one member to the next, as the one that binds comes first. Outside metals each face has its own zero, its vacuum level, so a change of binding energy between faces includes that of their potentials, and spectra wouldn't show it as it stands. Members can differ in their site and coverage, and their own records have the known errors."], "members": [{"member": "amorphous InGaZnO₄ with 6.9 OH per nm²", "note": "1s of O in BClHO, bonded to H and B; its sort is unchecked against measurements", "r²SCAN": 536.83, "HSE06": 536.84, "PBEsol": 536.74}, {"member": "α-cristobalite SiO₂(101) with 4.9 single silanols per nm²", "note": "1s of O in BClHO, bonded to H and B; its sort is unchecked against measurements", "r²SCAN": 538.77, "HSE06": 538.78, "PBEsol": 538.75}], "agreement": {"margin": 0.1, "all methods": {"on_each_member's_sign": {"agree": 2, "disagree": 0}, "on_each_pair's_order": {"agree": 1, "disagree": 0}}, "HSE06 against r²SCAN": {"on_each_member's_sign": {"agree": 2, "disagree": 0}, "on_each_pair's_order": {"agree": 1, "disagree": 0}, "mean_difference": 0.01, "mean_absolute_difference_as_percent_of_the_mean_size": 0.0, "mean_absolute_difference_in_changes_between_members_as_percent_of_their_mean_size": 0.0}, "PBEsol against r²SCAN": {"on_each_member's_sign": {"agree": 2, "disagree": 0}, "on_each_pair's_order": {"agree": 1, "disagree": 0}, "mean_difference": -0.055, "mean_absolute_difference_as_percent_of_the_mean_size": 0.0, "mean_absolute_difference_in_changes_between_members_as_percent_of_their_mean_size": 3.6}}}, {"quantity": "shift from the substrate's own line, of a surface atom that the species has changed, in eV", "methods_and_checks": ["Plane-wave PAW DFT in VASP 6.6.1, as the difference of total energies with and without a core hole, corrected on a surface for the hole's periodic images. Each functional takes the same structure, which r²SCAN+rVV10 in our DFT code relaxed, mostly from a learned potential's proposal. Each element's binding energies are tied to one measured line, so the functionals' agreement on their size shows little, and it's their changes between members that test them. The runs have a frozen core, and on our test molecules r²SCAN's 2p shifts of Al, Si, P and S were on average 6 to 7% larger than all-electron PySCF's, by up to 0.6 eV, and some metals' were off by as large a share or more. A small shift whose initial- and final-state parts nearly cancel can be off by a larger one. A member with unlike atoms of an element gives the sort that its note names. Unless the quantity names an element, that atom can be of another element from one member to the next, as the one that binds comes first. Outside metals each face has its own zero, its vacuum level, so a change of binding energy between faces includes that of their potentials, and spectra wouldn't show it as it stands. Members can differ in their site and coverage, and their own records have the known errors."], "members": [{"member": "amorphous InGaZnO₄ with 6.9 OH per nm²", "note": "1s of surface O bonded to In, and to B of the species; its sort is unchecked against measurements", "r²SCAN": 0.93, "HSE06": 0.96, "PBEsol": 0.88}, {"member": "α-cristobalite SiO₂(101) with 4.9 single silanols per nm²", "note": "1s of surface O bonded to Si, and to B of the species; its sort is unchecked against measurements", "r²SCAN": 0.48, "HSE06": 0.48, "PBEsol": 0.49}], "agreement": {"margin": 0.1, "all methods": {"on_each_member's_sign": {"agree": 2, "disagree": 0}, "on_each_pair's_order": {"agree": 1, "disagree": 0}}, "HSE06 against r²SCAN": {"on_each_member's_sign": {"agree": 2, "disagree": 0}, "on_each_pair's_order": {"agree": 1, "disagree": 0}, "mean_difference": 0.015, "mean_absolute_difference_as_percent_of_the_mean_size": 2.1, "mean_absolute_difference_in_changes_between_members_as_percent_of_their_mean_size": 6.7}, "PBEsol against r²SCAN": {"on_each_member's_sign": {"agree": 2, "disagree": 0}, "on_each_pair's_order": {"agree": 1, "disagree": 0}, "mean_difference": -0.02, "mean_absolute_difference_as_percent_of_the_mean_size": 4.3, "mean_absolute_difference_in_changes_between_members_as_percent_of_their_mean_size": 13.3}}}]}